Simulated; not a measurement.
{"material": "amorphous SiO₂/largely crystalline HfO₂ with an oxide layer of 75% Ra and 25% Ta", "family": "dipole layers between amorphous silica and largely crystalline hafnia", "design": {"dopant": "Ra", "codopant": "Ta", "share": 25}, "added_cations_1e14_per_cm2": {"Ra": 5.44, "Ta": 1.81}, "method": "Learned potentials made this structure. NEP89 quenched the two films, and PET-MAD relaxed them, and then, with every mass set to 25 u, melted the middle of the stack at 5000 K, held it at 3200 K for 4.5 ps, cooled it to 1400 K in 9 ps and then to 100 K, and relaxed it. r²SCAN at 500 eV (PAW, Γ point, dipole correction) then relaxed it for up to 12 steps, towards 0.12 eV/Å. Atoms tagged 0 stayed where the potentials put them, and those tagged 2 moved as one body. The undoped stacks' and crystalline oxides' values were calculated beforehand in the DFT code, with the same PAW files. A threshold shift is the vacuum step of a blank, which is the same stack with a layer of HfO₂, less this stack's.", "check_against_measurements": "This method missed its check: for six elements, differences between mean shifts were 0.32 V off, where 0.25 was allowed and predicting no change gives 0.44. That supports a large change's direction, and not its size. The other quantities are unchecked. No measured shift was compared for Ra.", "limits": "There is no silicon channel, gate metal or fixed charge, and the layer was put at the interface by hand. The potentials have no explicit long-range electrostatics. PET-MAD's energies favour large dipoles more than r²SCAN's do, so it probably exaggerates differences between layers. The slab's free faces can set its gap. The melt's height is fixed by an assumed volume for each oxide, which the added thickness mostly repeats.", "note": "This is one small glass. Its step scatters from glass to glass by 0.6 to 1.2 V, depending on the layer, so only the mean of many is a prediction. A state's shares are as the DFT code divides it among the atoms, and another division would give other shares.", "zero_of_the_shifts": "The blank only adds HfO₂ to HfO₂, which should shift nothing, yet its vacuum step lies 0.26 ± 0.05 V from that of the stack with no layer, for an unknown cause. So the zero of these shifts is unsure by about that much, and those from the blank were mostly more negative than the measured ones.", "threshold_shift_of_all_cells_V": {"mean": -0.951, "standard_error": 0.089, "cells": 128, "mean_from_the_stack_with_no_layer": -0.686}, "r2SCAN": {"vacuum_step_hafnia_less_silica_eV": -0.843, "slab_gap_eV": 4.268, "highest_filled_state_shares": {"Si": 0.0, "O": 0.93, "Hf": 0.01, "Ra": 0.04, "Ta": 0.01}, "lowest_empty_state_shares": {"Si": 0.05, "O": 0.55, "Hf": 0.21, "Ra": 0.11, "Ta": 0.08}, "threshold_shift_V": -1.25, "largest_force_left_eV_per_angstrom": 0.395, "dopants": {"Ra": {"effective_coordination_number": 6.41, "oxygen_bond_angstrom": 2.807, "share_of_its_oxygens_on_Si": 0.5, "share_of_its_oxygens_on_Hf": 0.46}, "Ta": {"effective_coordination_number": 4.56, "oxygen_bond_angstrom": 1.913, "share_of_its_oxygens_on_Si": 0.3, "share_of_its_oxygens_on_Hf": 0.3}}, "Si_O_Si_bridges": 43, "oxygens_on_one_Si": 10, "O_O_bonds": 0}, "structure_from_the_learned_potentials": {"cell_angstrom": [10.5, 10.5, 30.0], "elements": "Si O Si Si Si O O O O Si O O Si O O O O O Si O O Si O O Si Si O Si O Si O O O O Si O O Si O Si O O O Si Si O Si Si Si O Si O O O Si O O O O O O O O Si O O O O O Si O O O Hf Hf Hf Hf Hf Hf O Hf O Hf O O O O O Hf Hf O O O O Hf O O O Hf O O O O O Hf O O O O Hf Hf Hf Hf O O O O O O O O Hf O Hf O O O Hf O O O O Hf O O O O Hf O Hf O O Hf O Ra O Ra O Ta O O O O O Ra O O Ra Ta O Ra O Ra", "tags": "1111011000111011111000110010011000100100011110010011110001100100001101111212212111112121222112222111121212112122121122111121122111221122222212221111111111111111111", "positions_angstrom": [[0.431, 7.554, 11.364], [0.158, 8.679, 12.417], [6.567, 9.512, 11.141], [2.668, 7.916, 9.26], [8.864, 7.868, 6.329], [0.941, 2.702, 9.573], [10.326, 3.275, 15.599], [5.533, 2.681, 6.666], [7.373, 4.471, 6.026], [2.384, 2.802, 8.882], [6.216, 2.534, 14.303], [1.144, 3.69, 11.809], [4.656, 4.577, 11.744], [10.433, 10.126, 8.557], [6.023, 8.638, 12.339], [8.557, 1.286, 9.659], [9.768, 7.456, 10.193], [3.318, 1.643, 9.657], [8.309, 7.458, 9.408], [9.747, 3.645, 5.377], [7.304, 3.575, 8.47], [9.928, 2.061, 5.757], [5.384, 10.483, 10.514], [0.679, 6.169, 12.272], [4.35, 5.27, 8.786], [6.373, 3.944, 7.176], [3.334, 9.397, 9.399], [0.784, 9.171, 7.545], [3.167, 4.187, 8.667], [0.147, 8.885, 17.313], [9.334, 8.24, 16.713], [6.188, 0.344, 5.647], [8.029, 0.079, 7.493], [1.421, 7.861, 8.23], [1.699, 4.957, 12.585], [2.064, 2.247, 7.418], [4.922, 0.519, 8.0], [8.319, 1.425, 11.26], [10.311, 8.581, 6.408], [8.949, 4.845, 6.159], [3.718, 6.763, 8.865], [0.495, 10.374, 16.69], [10.334, 8.947, 18.986], [8.496, 4.558, 9.023], [4.213, 0.299, 9.411], [1.906, 10.106, 6.862], [2.13, 1.106, 6.285], [0.035, 3.063, 10.845], [5.07, 1.144, 6.5], [5.334, 5.141, 7.517], [1.342, 3.075, 14.979], [4.869, 9.341, 15.088], [7.775, 10.476, 11.755], [7.797, 5.927, 9.545], [7.746, 10.481, 5.887], [3.649, 1.097, 5.701], [9.071, 6.394, 5.654], [5.03, 5.018, 10.235], [9.36, 4.022, 10.277], [9.815, 1.931, 7.386], [0.899, 1.515, 5.286], [2.495, 3.039, 16.094], [9.45, 4.824, 7.716], [9.256, 0.728, 8.325], [8.181, 7.773, 7.814], [7.981, 8.925, 5.447], [3.245, 5.32, 12.168], [7.248, 2.518, 11.765], [8.751, 1.072, 5.17], [6.108, 3.046, 12.824], [7.318, 8.552, 10.061], [1.946, 7.647, 10.69], [1.865, 9.131, 20.612], [7.026, 9.159, 24.401], [5.424, 7.365, 19.084], [8.776, 6.575, 23.302], [5.274, 1.323, 23.3], [3.57, 4.985, 20.703], [5.274, 6.573, 23.303], [0.126, 3.57, 19.108], [7.03, 4.859, 20.673], [7.084, 3.485, 19.04], [8.844, 2.301, 19.387], [3.391, 6.588, 19.301], [1.773, 10.454, 24.771], [0.148, 1.098, 19.253], [0.029, 5.166, 22.823], [1.696, 6.324, 21.173], [0.025, 9.162, 24.402], [1.774, 6.573, 23.307], [0.022, 10.416, 22.818], [1.773, 1.085, 21.215], [1.794, 3.822, 21.057], [3.523, 10.411, 22.816], [0.025, 3.91, 24.404], [7.026, 2.436, 23.012], [1.772, 2.76, 24.827], [5.324, 6.298, 21.033], [8.74, 7.54, 19.522], [1.124, 1.504, 14.552], [8.777, 6.304, 21.155], [8.776, 8.011, 24.829], [7.048, 0.96, 19.254], [5.274, 10.452, 24.772], [6.962, 10.076, 20.683], [0.026, 7.692, 23.012], [5.073, 9.018, 20.465], [8.798, 3.764, 20.879], [8.773, 10.452, 24.776], [3.578, 10.309, 20.762], [8.776, 1.324, 23.302], [3.525, 9.159, 24.4], [10.481, 10.26, 20.711], [1.775, 8.013, 24.83], [3.403, 1.024, 19.164], [7.192, 6.199, 19.115], [7.027, 10.409, 22.816], [3.524, 7.686, 23.014], [5.268, 1.031, 21.122], [7.134, 8.718, 19.055], [4.812, 8.675, 17.635], [5.309, 2.325, 19.293], [0.024, 2.444, 23.009], [1.775, 2.42, 19.64], [8.782, 9.007, 20.949], [7.026, 7.686, 23.013], [8.772, 5.202, 24.773], [1.629, 7.53, 19.494], [8.819, 1.052, 21.1], [10.485, 6.347, 19.201], [5.275, 2.76, 24.826], [3.521, 5.159, 22.82], [0.01, 4.908, 20.719], [5.264, 3.793, 20.814], [7.022, 5.16, 22.818], [3.524, 2.437, 23.013], [5.273, 5.201, 24.776], [3.523, 3.908, 24.403], [8.776, 2.76, 24.829], [1.772, 1.325, 23.298], [3.411, 3.638, 19.08], [5.275, 8.011, 24.827], [7.025, 3.908, 24.401], [1.775, 5.203, 24.783], [6.726, 4.236, 16.26], [9.818, 1.891, 11.722], [6.923, 10.407, 16.781], [1.56, 8.056, 17.451], [5.05, 7.613, 15.943], [5.976, 4.764, 12.725], [6.718, 7.115, 15.371], [3.689, 6.805, 14.961], [8.885, 1.813, 17.288], [1.666, 4.449, 14.127], [3.568, 8.528, 12.928], [5.072, 6.156, 17.367], [4.632, 2.954, 12.007], [8.492, 8.42, 13.812], [9.993, 1.315, 15.824], [5.346, 2.076, 17.347], [2.456, 5.434, 16.871], [8.772, 0.473, 14.819], [3.334, 0.593, 16.41]]}, "structure_after_r2SCAN": {"cell_angstrom": [10.5, 10.5, 30.0], "elements": "Si O Si Si Si O O O O Si O O Si O O O O O Si O O Si O O Si Si O Si O Si O O O O Si O O Si O Si O O O Si Si O Si Si Si O Si O O O Si O O O O O O O O Si O O O O O Si O O O Hf Hf Hf Hf Hf Hf O Hf O Hf O O O O O Hf Hf O O O O Hf O O O Hf O O O O O Hf O O O O Hf Hf Hf Hf O O O O O O O O Hf O Hf O O O Hf O O O O Hf O O O O Hf O Hf O O Hf O Ra O Ra O Ta O O O O O Ra O O Ra Ta O Ra O Ra", "tags": "1111011000111011111000110010011000100100011110010011110001100100001101111212212111112121222112222111121212112122121122111121122111221122222212221111111111111111111", "positions_angstrom": [[0.43, 7.636, 11.378], [0.265, 8.836, 12.38], [6.526, 9.526, 11.151], [2.664, 7.909, 9.269], [8.864, 7.868, 6.329], [1.009, 2.81, 9.688], [9.78, 3.975, 15.196], [5.533, 2.681, 6.666], [7.373, 4.471, 6.026], [2.384, 2.802, 8.882], [6.337, 2.826, 14.365], [1.024, 3.763, 12.029], [4.629, 4.595, 11.75], [10.433, 10.126, 8.557], [5.919, 8.758, 12.374], [8.558, 1.321, 9.638], [9.745, 7.535, 10.216], [3.291, 1.618, 9.652], [8.292, 7.487, 9.428], [9.747, 3.645, 5.377], [7.304, 3.575, 8.47], [9.928, 2.061, 5.757], [5.372, 10.531, 10.499], [0.628, 6.25, 12.261], [4.35, 5.27, 8.786], [6.373, 3.944, 7.176], [3.331, 9.398, 9.403], [0.784, 9.171, 7.545], [3.167, 4.187, 8.667], [-0.217, 9.595, 17.279], [8.912, 8.801, 17.02], [6.188, 0.344, 5.647], [8.029, 0.079, 7.493], [1.421, 7.861, 8.23], [1.661, 5.083, 12.663], [2.064, 2.247, 7.418], [4.922, 0.519, 8.0], [8.321, 1.467, 11.245], [10.311, 8.581, 6.408], [8.949, 4.845, 6.159], [3.718, 6.763, 8.865], [-0.022, 11.002, 16.518], [10.122, 9.841, 18.917], [8.498, 4.567, 9.033], [4.211, 0.294, 9.398], [1.906, 10.106, 6.862], [2.13, 1.106, 6.285], [0.046, 3.128, 10.939], [5.07, 1.144, 6.5], [5.334, 5.141, 7.517], [0.902, 3.747, 15.225], [4.53, 10.133, 14.851], [7.755, 10.515, 11.698], [7.807, 5.941, 9.546], [7.746, 10.481, 5.887], [3.649, 1.097, 5.701], [9.071, 6.394, 5.654], [5.016, 4.992, 10.229], [9.366, 4.035, 10.286], [9.815, 1.931, 7.386], [0.899, 1.515, 5.286], [1.482, 3.709, 16.742], [9.45, 4.824, 7.716], [9.256, 0.728, 8.325], [8.181, 7.773, 7.814], [7.981, 8.925, 5.447], [3.199, 5.277, 12.15], [7.302, 2.591, 11.801], [8.751, 1.072, 5.17], [6.178, 3.179, 12.853], [7.254, 8.545, 10.064], [1.95, 7.662, 10.692], [1.549, 10.08, 20.5], [6.661, 10.122, 24.214], [5.065, 8.3, 18.866], [8.411, 7.538, 23.115], [4.909, 2.286, 23.113], [3.22, 5.908, 20.517], [4.909, 7.536, 23.116], [-0.379, 4.502, 18.916], [6.674, 5.822, 20.483], [6.73, 4.439, 18.836], [8.432, 3.225, 19.213], [3.046, 7.491, 19.127], [1.408, 11.417, 24.584], [-0.248, 2.009, 19.019], [-0.336, 6.129, 22.636], [1.362, 7.258, 21.041], [-0.34, 10.125, 24.215], [1.409, 7.536, 23.12], [-0.344, 11.379, 22.631], [1.396, 2.104, 20.977], [1.406, 4.778, 20.724], [3.158, 11.374, 22.629], [-0.34, 4.872, 24.217], [6.661, 3.399, 22.825], [1.407, 3.723, 24.64], [4.973, 7.264, 20.859], [8.369, 8.491, 19.243], [0.916, 2.19, 14.743], [8.407, 7.262, 20.96], [8.411, 8.974, 24.642], [6.629, 1.904, 19.054], [4.909, 11.415, 24.586], [6.566, 11.02, 20.456], [-0.339, 8.655, 22.825], [4.657, 9.997, 20.23], [8.391, 4.691, 20.739], [8.408, 11.415, 24.59], [3.198, 11.322, 20.578], [8.411, 2.287, 23.115], [3.16, 10.122, 24.213], [10.142, 11.232, 20.524], [1.41, 8.976, 24.644], [3.04, 1.967, 18.94], [6.84, 7.135, 18.919], [6.662, 11.372, 22.629], [3.159, 8.648, 22.828], [4.89, 2.0, 20.958], [6.727, 9.651, 18.87], [4.435, 9.537, 17.376], [4.913, 3.308, 19.054], [-0.341, 3.407, 22.822], [1.372, 3.399, 19.235], [8.413, 9.99, 20.688], [6.661, 8.649, 22.826], [8.407, 6.165, 24.587], [1.308, 8.439, 19.418], [8.455, 2.015, 20.918], [10.179, 7.257, 19.074], [4.91, 3.723, 24.639], [3.156, 6.122, 22.633], [-0.395, 5.826, 20.532], [4.921, 4.752, 20.64], [6.657, 6.123, 22.631], [3.159, 3.4, 22.826], [4.908, 6.164, 24.589], [3.158, 4.871, 24.217], [8.411, 3.723, 24.642], [1.407, 2.288, 23.111], [3.106, 4.602, 18.9], [4.91, 8.974, 24.64], [6.66, 4.871, 24.215], [1.41, 6.166, 24.596], [6.572, 5.078, 16.091], [9.839, 1.874, 11.7], [6.353, 11.469, 16.438], [1.223, 8.836, 17.288], [4.795, 8.417, 15.701], [5.965, 4.867, 12.676], [6.489, 7.886, 15.234], [3.477, 7.579, 14.695], [8.457, 2.604, 17.09], [1.691, 4.84, 14.281], [3.294, 9.378, 12.695], [4.778, 7.047, 17.185], [4.689, 2.975, 12.07], [8.502, 8.897, 13.933], [9.55, 2.011, 15.682], [4.89, 3.121, 17.126], [2.271, 6.301, 16.71], [8.482, 1.037, 14.636], [2.785, 1.12, 16.413]]}, "run_times": ["melt and quench of 2 cells with the learned potential PET-MAD, 64 runs (163 atoms): 2,093 to 5,482 s each on 4 vCPUs (AMD EPYC, Intel Xeon).", "r²SCAN relaxation, 128 runs (163 atoms): 359 to 2,235 s each on 16 vCPUs (AMD EPYC, Intel Xeon).", "HSE06 single point, 4 runs (163 atoms): 521 to 1,198 s each on 16 vCPUs (AMD EPYC, Intel Xeon)."]}